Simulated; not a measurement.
{"formula": "LiH2PO2", "space_group": "C2/m", "property": "lattice thermal conductivity", "of": {"temperature_K": 300}, "method": {"name": "harmonic phonons by finite displacements in r²SCAN+rVV10", "program": "Our DFT code for the forces and phonopy 4.13 for the interpolation, with our own scripts for the force constants and sums", "known_error": "In our tests of r²SCAN, 11 of 136 crystals with a measured structure had an imaginary mode, and in 7 crystals whose lowest mode was at 20i to 73i cm⁻¹, VASP's lay within 9 cm⁻¹ of it."}, "notes": ["Wavevectors q are in the reciprocal axes of the conventional cell.", "The remaining notes are on the crystal's structure and ground state.", "The gap in r²SCAN+rVV10 is typically 20 to 30% too narrow, by our tests."], "caution": "Some of these results are doubtful; see the notes after them.", "values": {"conductivity_W_per_m_K": null}, "structure": {"cell": {"a": 9.424, "b": 5.246, "c": 6.294, "beta": 110.16}, "sites": [["Li", "4g", 0, 0.2502, 0], ["H", "8j", 0.1462, 0.2115, 0.5696], ["P", "4i", 0.1872, 0, 0.7172], ["O", "4i", 0.0892, 0, 0.8628], ["O", "4i", 0.3567, 0, 0.8311]], "relaxed_in": "r²SCAN+rVV10", "starting_structure": "a measured one from the Crystallography Open Database"}, "ground_state": {"method": "r²SCAN+rVV10", "program": "our DFT code", "energy_above_hull_meV_per_atom": 55, "magnetic_order": "none"}, "notes_on_the_results": {"notes": ["No conductivity was calculated, since the Boltzmann equation needs every phonon to be real.", "There are imaginary modes at 6 of the 6 wavevectors that were calculated. The lowest calculated mode is 85i cm⁻¹ at q = (0, 0, 1/2). It has 39% of its kinetic energy on P, 39% on H and 19% on O, and moves the atoms mostly along b. H moves furthest. So the crystal would distort at 0 K, unless zero-point motion prevents it. Heat can make such a structure stable, which harmonic phonons can't show.", "The remaining notes are on the crystal's structure and ground state.", "Its volume ends 5% smaller than in the measured structure from which it began. The calculation leaves out thermal and zero-point expansion."]}, "run_times": {"this_property": ["Our DFT code, r²SCAN+rVV10 single point, 23 runs (12 atoms, 96 k-points): 11 to 14 s each on 4 vCPUs (Intel Xeon), summing to 4.7 min.", "Our DFT code, r²SCAN+rVV10 single point, 69 runs (24 atoms, 48 k-points): 5 to 10 s each on 16 vCPUs (AMD EPYC), summing to 8.9 min.", "Our DFT code, r²SCAN DFPT permittivity and Born charges with their ground state (12 atoms, 72 k-points, further k-points of its own for the field's response): 7 s on 16 vCPUs (AMD EPYC).", "phonopy, phonon spectrum and thermal properties from given force constants (12 atoms): 6 s on 4 vCPUs (AMD EPYC).", "phonopy, phonon density of states from given force constants (12 atoms): 4 s on 4 vCPUs (AMD EPYC).", "Together these used 2.7 vCPU-hours."]}}